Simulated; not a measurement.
{"formula": "Na5BiTe4", "space_group": "Immm", "property": "spin–orbit splittings at the band edges", "method": {"name": "r²SCAN with spin–orbit coupling", "program": "dft", "known_error": "In our tests on 11 semiconductors with no atom heavier than tellurium, r²SCAN's split-off energies were typically 5% under the measured ones (in Carrier and Wei, arXiv:cond-mat/0403409), while its gaps are usually too narrow, and its spin splittings have had only one test against measurement (Sakano et al., arXiv:1205.3005)."}, "notes": ["The bands, and so the gap, were made self-consistent with spin–orbit coupling, with no atom moved.", "The crystal has an inversion, which with time reversal keeps every level twofold, so no band's spins are split.", "Coordinates of k are in the reciprocal axes of the conventional cell.", "The remaining notes are on the crystal's structure and ground state.", "Without spin–orbit coupling, the gap in r²SCAN+rVV10 of a compound of Pb, Bi or Po can be far wider than the real one, as it is in PbTe and Bi₂Te₃.", "With spin–orbit coupling a gap in r²SCAN+rVV10 is usually too narrow, so it needn't be nearer the real one than the gap without."], "structure": {"cell": {"a": 4.723, "b": 8.498, "c": 16.801}, "sites": [["Na", "2a", 0, 0, 0], ["Na", "8l", 0, 0.2271, 0.3226], ["Bi", "2d", 0.5, 0, 0.5], ["Te", "4h", 0, 0.2536, 0.5], ["Te", "4j", 0.5, 0, 0.3056]], "relaxed_in": "r²SCAN+rVV10", "starting_structure": "a calculated one from the Alexandria database"}, "values": {"r²SCAN_gap_without_the_coupling_eV": 1.26, "r²SCAN_gap_with_the_coupling_eV": 0.88, "valence_top_at": "zone-boundary point k = (0.5, 0, 0.5)", "conduction_bottom_at": "zone-boundary point k = (0, 0.5, 0.5)", "valence_spin_splitting_meV": 0, "valence_spin_splitting_coefficient_α_eV_Å": 0, "conduction_spin_splitting_meV": 0, "conduction_spin_splitting_coefficient_α_eV_Å": 0}, "ground_state": {"method": "r²SCAN+rVV10", "program": "dft", "energy_above_hull_meV_per_atom": 82, "magnetic_order": "none"}, "notes_on_the_results": {"notes": ["Without the coupling, the conduction edge at the zone-boundary point k = (0, 0.5, 0.5) has three levels within 1.38 eV. With it, the second pair of levels there lies 1.37 eV higher than the first, and the third 1.99 eV higher. The closest fit to one threefold level has a split-off energy of 1.24 eV. That doesn't count as a value, since levels so far apart may be unrelated, and fit by chance.", "Without the coupling, the valence edge isn't a threefold level that lies clear of the other bands, so it gets no split-off energy."]}, "run_times": {"this_property": ["r²SCAN single point, 2 runs (10 atoms): 6 s (45 k-points) and 29 s (135 k-points) on 4 vCPUs (Intel Xeon).", "r²SCAN single point with band energies, 2 runs (10 atoms, 45 k-points): 21 s (bands at 11 k-points) and 34 s (bands at 46 k-points) on 4 vCPUs (Intel Xeon).", "r²SCAN+SOC single point with band energies (10 atoms, 45 k-points, with a search for the band edges over many further k-points): 13 s on 16 vCPUs (Intel Xeon).", "Together these used 9.5 vCPU-minutes."]}}